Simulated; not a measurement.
{"formula": "Pd2VTe3", "space_group": "P2_1/m", "property": "band gap", "method": {"name": "HSE06, without phonons or spin–orbit coupling", "program": "dft", "known_error": "In our tests HSE06 left no gap in two magnets that are measured to have one of about 1 eV or more."}, "notes": ["The calculation keeps the crystal's symmetry, so it could miss a gap that needs orbitals or charges to order, or atoms to pair.", "Spin–orbit coupling, which is left out, can open a gap in a partly filled 4d or 5d shell.", "The remaining notes are on the crystal's structure and ground state.", "r²SCAN+rVV10 can give a metal moments that are too large, or that the real one lacks, and can choose the wrong order."], "structure": {"cell": {"a": 7.551, "b": 3.777, "c": 10.268, "beta": 103.64}, "sites": [["Pd", "2e", 0.0648, 0.25, 0.4287], ["Pd", "2e", 0.6059, 0.25, 0.0866], ["V", "2e", 0.2077, 0.25, 0.7054], ["Te", "2e", 0.5636, 0.25, 0.8136], ["Te", "2e", 0.6986, 0.25, 0.4718], ["Te", "2e", 0.9618, 0.25, 0.1672]], "relaxed_in": "r²SCAN+rVV10", "starting_structure": "a calculated one from the Alexandria database"}, "values": {"band_gap_eV": 0.0}, "ground_state": {"method": "r²SCAN+rVV10", "program": "dft", "energy_above_hull_meV_per_atom": 115, "band_gap_eV": 0.0, "band_gap_with_spin_orbit_eV": 0.0, "magnetic_order": "antiferromagnetic"}, "run_times": {"this_property": ["HSE06 single point with band energies, 2 runs (24 atoms, 30 k-points, bands at 11 k-points, spin-polarised): 3.9 to 5.0 min each on 32 vCPUs (Intel Xeon).", "PBEsol+U single point, 6 runs (24 atoms, 8 k-points, spin-polarised): 25 to 47 s each on 4 vCPUs (Intel Xeon), summing to 3.5 min.", "PBEsol+U search for the lowest filling of the orbitals (24 atoms, 8 k-points, spin-polarised, light settings): 8.2 min on 16 vCPUs (Intel Xeon).", "Together these used 7.1 vCPU-hours."]}}